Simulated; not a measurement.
{"formula": "LaSe2", "space_group": "P2_1/c", "property": "point defect", "of": {"defect": "P on Se's site", "site": ["Se", "4e", 0.4978, 0.6762, 0.384]}, "method": {"name": "r²SCAN+rVV10 supercell at one k-point, searched from several starting structures in PBEsol, corrected for its size, and set against HSE06's band edges", "program": "VASP 6.6.1, with our DFT code for the band edges and the permittivity, and pydefect 0.10.1 for the correction", "known_error": "Twenty-four acceptors' levels were 0.26 eV from measured ones on average, and mostly too deep; formation energies were 0.5 eV off for Schottky and Frenkel pairs, nearly all in halides, and a like calculation of neutral oxygen vacancies was 0.8 eV off."}, "notes": ["Only the nearest neighbours are listed, so longer bonds may be left out."], "caution": "Some of these results are doubtful; see the notes after them.", "values": {"host_band_gap_eV": 0.68, "stable_charges": [0, -1], "transition_levels": [{"charges": "0/-1", "above_valence_band_eV": 0.01, "below_conduction_band_eV": 0.67, "kind": "shallow acceptor"}], "formation_energy_with_fermi_level_at_valence_band_top_eV": {"+1": 1.37, "0": 0.59, "-1": 0.59}, "formation_energy_with_fermi_level_in_mid_gap_eV": 0.26, "growth_for_these_energies": {"favours_the_defect": "most", "chemical_potentials_from_elements_at_0_K_eV": {"P": 0.0, "Se": -0.32}, "in_equilibrium_with": ["elemental P", "solid La₁₀Se₁₉ from the Materials Project"]}}, "structure": {"cell": {"a": 8.585, "b": 4.262, "c": 8.516, "beta": 90.16}, "sites": [["La", "4e", 0.2236, 0.2211, 0.3727], ["Se", "4e", 0.1344, 0.7418, 0.1253], ["Se", "4e", 0.4978, 0.6762, 0.384]], "relaxed_in": "r²SCAN+rVV10", "starting_structure": "a calculated one from the Materials Project"}, "ground_state": {"method": "r²SCAN+rVV10", "program": "our DFT code", "energy_above_hull_meV_per_atom": 0, "magnetic_order": "none"}, "notes_on_the_results": {"notes": ["Charges from +1 to −1 were calculated, in a supercell of 48 atoms whose images lie 12.0 Å apart. There, at one mean-value k-point, away from Γ, VASP relaxed nine defect structures with PBEsol, and then, with r²SCAN+rVV10, the best at each charge that the defect held. A relaxation stops, often at its first step in the second functional, once it is predicted to gain under 4 meV more in the first or 8 meV in the second, and that gain is counted. One that runs out of steps may have up to 50 meV left. The size correction (after Kumagai and Oba) uses a static permittivity of 17 to 41 by axis. Of two sites it is on the one that is lowest at a charge of −1, by 1.55 eV in PBEsol. Its other charges were started only there, and on another site its levels may differ.", "Aligned by the mean electrostatic potential, HSE06's valence-band top lies 0.18 eV below r²SCAN+rVV10's, and its conduction-band bottom 0.05 eV above r²SCAN+rVV10's, whose gap is 0.44 eV with the supercell's settings. Unless it is said below, a deep level stays put while those edges move, so its depth changes by that edge's shift.", "The level (0/−1) is shallow: no deeper state of its hole was found by a search that began in PBEsol, and a hydrogen-like model with a calculated band mass of 0.32 free-electron masses binds it by under 0.01 eV. No positive state was found to be stable in the gap (though the crossing (+1/−1) lies only 0.39 eV inside the valence band).", "At a charge of −1, it has 2 Se at 2.35 to 2.42 Å, where Se had 1 Se at 2.48 Å.", "At a charge of +1 it or the atoms near it can rearrange, but the best such structure that was found misses being stable by 0.78 eV where it comes nearest: it has 1 Se at 2.24 Å, where Se had 1 Se at 2.48 Å.", "Much of the conduction-band bottom lies on La, whose 4f levels r²SCAN+rVV10 misplaces, so the defect's levels are less sure than usual.", "With the Fermi level less than 0.08 eV below the conduction-band bottom its energy is below zero, so it would form until it had pushed the Fermi level back.", "The remaining notes are on the crystal's structure and ground state.", "In r²SCAN+rVV10, a gap as narrow as this crystal's is often half the real one, or less."]}, "run_times": {"this_property": ["Our DFT code, r²SCAN single point, 2 runs (12 atoms): 10 s (36 k-points) and 18 s (108 k-points) on 4 vCPUs (AMD EPYC).", "Our DFT code, r²SCAN single point with band energies (12 atoms, 72 k-points, bands at 147 k-points): 20 s on 16 vCPUs (AMD EPYC).", "Our DFT code, r²SCAN single point with band energies, 3 runs (12 atoms, 72 k-points): from 13 s (bands at 4 k-points) to 19 s (bands at 31 k-points) on 4 vCPUs (AMD EPYC), summing to 49 s.", "Our DFT code, HSE06 single point with band energies (12 atoms, 72 k-points, bands at 2 k-points): 6.6 min on 16 vCPUs (AMD EPYC).", "Our DFT code, r²SCAN DFPT Γ-point phonons, permittivity and Born charges with their ground state (12 atoms, 72 k-points, 270-point k-mesh for the density and further k-points of its own for the field's response): 4.4 min on 16 vCPUs (AMD EPYC).", "pydefect, finite-size charge corrections, 16 runs: 2 to 3 s each on 4 vCPUs, summing to 34 s.", "Its runs, timed or not, include those on the perfect crystal, and any on an element, but not those behind its hull of competing phases."]}}